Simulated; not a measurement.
{"formula": "Ag2TeO5", "space_group": "Cc", "property": "spin–orbit splittings at the band edges", "method": {"name": "r²SCAN with spin–orbit coupling", "program": "dft", "known_error": "In our tests on 11 semiconductors with no atom heavier than tellurium, r²SCAN's split-off energies were typically 5% under the measured ones (in Carrier and Wei, arXiv:cond-mat/0403409), while its gaps are usually too narrow, and its spin splittings have had only one test against measurement (Sakano et al., arXiv:1205.3005)."}, "notes": ["The bands, and so the gap, were made self-consistent with spin–orbit coupling, with no atom moved.", "Coordinates of k are in the reciprocal axes of the conventional cell."], "caution": "Some of these results are doubtful; see the notes after them.", "structure": {"cell": {"a": 11.803, "b": 5.994, "c": 7.275, "beta": 122.44}, "sites": [["Ag", "4a", 0, 0.0515, 0], ["Ag", "4a", 0.18, 0.4307, 0.4738], ["Te", "4a", 0.3613, 0.003, 0.3505], ["O", "4a", 0.0461, 0.3801, 0.0425], ["O", "4a", 0.1825, 0.0998, 0.6638], ["O", "4a", 0.3148, 0.3118, 0.3666], ["O", "4a", 0.3647, 0.1193, 0.0995], ["O", "4a", 0.4353, 0.2642, 0.8248]], "relaxed_in": "r²SCAN", "starting_structure": "a calculated one from the Alexandria database"}, "values": {"r²SCAN_gap_without_the_coupling_eV": 0.57, "r²SCAN_gap_with_the_coupling_eV": 0.54, "valence_top_at": "near k = (0, 0.25, 0)", "conduction_bottom_at": "near k = (0.01, 0.04, −0.01)", "valence_spin_splitting_meV": 39, "conduction_spin_splitting_meV": 12, "conduction_spin_splitting_coefficient_α_eV_Å": 0.14}, "ground_state": {"method": "r²SCAN", "program": "dft", "energy_above_hull_meV_per_atom": 41, "magnetic_order": "none"}, "notes_on_the_results": {"notes": ["r²SCAN's gap with the coupling, 0.54 eV, is well under HSE06's with spin–orbit coupling, 1.26, which can make the spin splittings many times too large.", "Without the coupling, neither edge is a threefold level that lies clear of the other bands, so no split-off energy is given.", "Spins at the valence edge: the band's two branches lie 39 meV apart, with their spins roughly along [1 0 2]. The edge is a valley away from the k-points at which time reversal makes them meet, so it has no linear coefficient. Of such points the band comes nearest to the edge at Γ, 31 meV lower, near which its branches part by 2αk, with α of 0.24 eV Å along [3 0 −1], 0.10 along [0 1 0], and next to nothing at right angles to both.", "Spins at the conduction edge: the band's two branches lie 12 meV apart. The edge lies 0.045 Å⁻¹ from Γ, where time reversal makes them meet, and 1.3 meV lower than the band there. Near Γ they part by 2αk, with a linear coefficient α of 0.14 eV Å along [0 1 0] and next to nothing across it. The spins keep mostly to one axis, roughly along [0 0 1]. Their component along it makes up 94% of their squared length, with each direction of k weighted by its splitting squared. Rashba's pattern makes up 70% of the spins' squared length, with the same weights.", "The remaining notes are on the crystal's structure and ground state.", "At its size, the gap in r²SCAN is typically 20 to 40% too narrow, by our tests, and can be under half the real one."]}, "run_times": {"this_property": ["r²SCAN+SOC single point with band energies (16 atoms, 72 k-points, with a search for the band edges over many further k-points): 62 s on 16 vCPUs (AMD EPYC)."]}}